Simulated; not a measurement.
{"formula": "Pd7P3", "space_group": "R-3", "property": "surface energy and work function", "of": {"face": "(1 0 -1 1)", "termination": "Pd, with P at 0.12 Å beneath it as cut"}, "method": {"name": "r²SCAN on a slab", "program": "dft", "known_error": "In our r²SCAN tests, work functions were 0.2 eV too low on average and up to 0.7 (37 faces of 16 crystals), and five elements' mean surface energies within 21% of measurement; compounds' are untested."}, "notes": ["The surface stress is rough: in our test on one face of a metal, it went from 0.8 to 1.9 N/m with the mesh and the thickness.", "The cut breaks 31.8 Pd–Pd (2.76 to 3.09 Å) and 15.9 Pd–P (2.39 to 2.56 Å) bonds per nm², for the two new faces together.", "The slab is bare and stoichiometric. A learned potential (PET-OMat) chose its cut and starting positions, from which r²SCAN relaxed it. A reconstruction may have been missed, and no other thickness was tried."], "caution": "Some of these results are doubtful; see the notes after them.", "structure": {"cell": {"a": 11.983, "c": 7.127}, "sites": [["Pd", "6c", 0, 0, 0.1987], ["Pd", "18f", 0.0306, 0.2364, 0.3819], ["Pd", "18f", 0.072, 0.5735, 0.6516], ["P", "18f", 0.0089, 0.1931, 0.7177]], "relaxed_in": "r²SCAN", "starting_structure": "a measured one from the Crystallography Open Database", "slab": {"atoms": 40, "thickness_A": 11.8, "surface_cell": {"a": 7.32, "b": 7.32, "gamma": 110.0}}}, "values": {"surface_energy_J_per_m2": 1.2, "work_function_eV": 4.75, "tensile_surface_stress_averaged_over_directions_N_per_m": 0.8, "outer_atoms_move_out_from_slab_middle_A": {"Pd": -0.17}}, "ground_state": {"method": "r²SCAN", "program": "dft", "energy_above_hull_meV_per_atom": 5, "magnetic_order": "none"}, "notes_on_the_results": {"notes": ["Another cut of this face, which the learned potential puts about as low or lower, wasn't calculated to the end or failed a check.", "The remaining notes are on the crystal's structure and ground state.", "The crystal's relaxation began in space group R3 with 20 atoms in the primitive cell, and ended within 0.03 Å of the higher symmetry of space group R-3."]}, "run_times": {"this_property": ["The learned potential PET-OMat, first guess at the structure, which DFT may not use (20 atoms): 9 s on 4 vCPUs (Intel Xeon).", "The learned potential PET-OMat, screening and relaxations of candidate slabs, 5 runs: from 1.7 min (at most 112 atoms, 1 face) to 7.7 min (at most 112 atoms, 14 faces) on 16 vCPUs (AMD EPYC), summing to 16 min.", "r²SCAN relaxation in a fixed cell, 6 runs (cell with vacuum): from 82 s (40 atoms, 30 k-points, 5 steps) to 11 min (100 atoms, 10 k-points, 13 steps) on 16 vCPUs (Intel Xeon), summing to 25 min.", "r²SCAN single point, 9 runs: from 1.7 min (40 atoms, 64 k-points, cell with vacuum) to 7.6 min (100 atoms, 24 k-points, cell with vacuum) on 16 vCPUs (Intel Xeon), summing to 30 min.", "Together these used 19 vCPU-hours.", "These runs were for 6 cuts of its faces together."]}}